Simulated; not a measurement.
{"formula": "Ca3SeS2", "space_group": "P-3m1", "property": "point defect", "of": {"defect": "F on S's site"}, "method": {"name": "r²SCAN supercell at one k-point, searched from several starting structures in PBEsol, corrected for its size, and set against HSE06's band edges", "program": "VASP 6.6.1, with our DFT code for the band edges and the permittivity, and pydefect 0.10.1 for the correction"}, "notes": ["Charges from +1 to −1 were calculated, in a supercell of 54 atoms whose images lie 12.2 Å apart. There, at one mean-value k-point, away from Γ, VASP relaxed eleven defect structures with PBEsol, and then, with r²SCAN, the best at each charge that the defect held. A relaxation stops, often at its first step in the second functional, once it is predicted to gain under 4 meV more in the first or 8 meV in the second, and that gain is counted. One that runs out of steps may have up to 50 meV left. The size correction (after Kumagai and Oba) uses a static permittivity of 10.9 to 11.0 by axis.", "The remaining notes are on the crystal's structure and ground state.", "The gap in r²SCAN is typically 20 to 30% too narrow, by our tests."], "caution": "Some of these results are doubtful; see the notes after them.", "structure": {"cell": {"a": 4.083, "c": 10.008}, "sites": [["Ca", "1a", 0, 0, 0], ["Ca", "2d", "1/3", "2/3", 0.3255], ["Se", "1b", 0, 0, 0.5], ["S", "2d", "1/3", "2/3", 0.8372]], "relaxed_in": "r²SCAN", "starting_structure": "a calculated one from the Open Quantum Materials Database"}, "values": {"host_band_gap_eV": 3.11, "stable_charges": [1, 0], "transition_levels": [{"charges": "+1/0", "above_valence_band_eV": 3.06, "below_conduction_band_eV": 0.05, "kind": "shallow donor"}], "formation_energy_with_fermi_level_at_valence_band_top_eV": {"+1": -1.74, "0": 1.32}, "formation_energy_with_fermi_level_in_mid_gap_eV": -0.18, "growth_for_these_energies": {"favours_the_defect": "most", "chemical_potentials_from_elements_at_0_K_eV": {"F": -6.37, "S": -4.92}, "in_equilibrium_with": ["the phases into which the crystal would decompose, in its place", "elemental Ca", "solid CaS from the Materials Project", "solid CaF₂ from the Materials Project"]}}, "ground_state": {"method": "r²SCAN", "program": "our DFT code", "energy_above_hull_meV_per_atom": 7, "magnetic_order": "none"}, "notes_on_the_results": {"notes": ["Aligned by the mean electrostatic potential, HSE06's valence-band top lies 0.34 eV below r²SCAN's, and its conduction-band bottom 0.21 eV above r²SCAN's, whose gap is 2.56 eV with the supercell's settings. Unless it is said below, a deep level stays put while those edges move, so its depth changes by that edge's shift.", "The level (+1/0) is shallow: no deeper state of its electron was found by a search that began in PBEsol, and a hydrogen-like model with a calculated band mass of 0.42 free-electron masses binds it by roughly 0.047 eV.", "At a charge of +1, it has 3 Ca at 2.44 to 2.54 Å, where S had 6 Ca at 2.87 Å (of which 3 Ca are now 3.45 to 3.53 Å away), and lies 0.7 Å off the site.", "These energies put the crystal 7 meV per atom above its competing phases of other formulas, which is within the functional's error, so it is taken as level with them, which narrows the chemical potentials' range or fixes them.", "At a charge of −1 the extra electrons spread widely from each of the search's usual starting structures that settled in PBEsol, whose conduction band lies too low. So four distorted starting structures were relaxed again at a k-point where that band lies 0.56 eV higher. None gave a settled structure with those electrons localised in the gap. A DX centre isn't ruled out.", "F₂ is taken as no richer than at 1000 K and 1 bar, and all else is at 0 K. With the Fermi level less than 1.74 eV above the valence-band top its energy is below zero, so it would form until it had pushed the Fermi level back.", "Only the nearest neighbours are listed, so longer bonds may be left out. HSE06 often makes so wide a gap too narrow, by a few tenths of an eV or, in the widest, by over 2 eV, so levels may lie further from one edge or both than is given, and one just inside the true gap may be missed. The edges' error also passes into the formation energies of charged states, and of those with a shallow or localised carrier."], "on_the_method": {"known_error": "Twenty donors' levels were 0.15 eV from measured ones on average, but the seven deeper than 0.1 eV were 0.4 off and the worst 1.4; formation energies were 0.5 eV off for Schottky and Frenkel pairs, nearly all in halides, and a like calculation of neutral oxygen vacancies was 0.8 eV off."}}, "run_times": {"this_property": ["Our DFT code, r²SCAN single point (6 atoms, 72 k-points): 5 s on 4 vCPUs (Intel Xeon).", "Our DFT code, HSE06 single point (6 atoms, 72 k-points): 17 s on 16 vCPUs (AMD EPYC).", "Our DFT code, r²SCAN single point with band energies (6 atoms, 144 k-points, bands at 4 k-points): 5 s on 4 vCPUs (Intel Xeon).", "Our DFT code, r²SCAN DFPT Γ-point phonons, permittivity and Born charges with their ground state (6 atoms, 72 k-points, further k-points of its own for the field's response): 41 s on 4 vCPUs (Intel Xeon).", "pydefect, finite-size charge corrections, 9 runs: 2 s each on 4 vCPUs, summing to 18 s.", "Its runs, timed or not, include those on the perfect crystal, and any on an element, but not those behind its hull of competing phases."]}}